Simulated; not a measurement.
{"formula": "PbFe3(P2O7)2", "space_group": "P2_1/c", "property": "band gap", "method": {"name": "HSE06, without phonons or spin–orbit coupling, but for the values that name the coupling", "program": "dft", "known_error": "In our tests on 44 magnetic insulators of 3d metals, HSE06 missed the measured gap, mostly an edge of absorption, by 0.7 eV on average, and was usually too wide."}, "notes": ["Excitations within a partly filled d shell can absorb light far below this gap.", "That is with the moments along c, and is only an estimate, since a magnet's band edges may be other states in the two methods.", "Coordinates of k are in the reciprocal axes of the conventional cell.", "The remaining notes are on the crystal's structure and ground state.", "r²SCAN+U can choose the wrong magnetic order, or give one to a crystal that really has none."], "caution": "The crystal's structure or ground state is in some doubt; see the notes after the results.", "values": {"band_gap_eV": 3.88, "gap_type": "indirect, but nearly direct", "valence_top_at": "zone-boundary point k = (0, 0.5, 0.5)", "conduction_bottom_at": "zone-boundary point k = (0.5, 0.5, −0.5)", "least_direct_gap_eV": 3.9, "least_direct_gap_at": "zone-boundary point k = (0.5, 0.5, −0.5)", "band_gap_with_spin_orbit_eV": 3.35, "sizes_of_the_largest_moments_within_atomic_spheres_μB": {"Fe": 3.51}}, "structure": {"cell": {"a": 7.586, "b": 7.781, "c": 9.628, "beta": 112.21}, "sites": [["Pb", "2a", 0, 0, 0], ["Fe", "2b", 0.5, 0, 0], ["Fe", "4e", 0.3113, 0.1232, 0.4714], ["P", "4e", 0.1037, 0.0535, 0.7024], ["P", "4e", 0.3885, 0.7043, 0.1939], ["O", "4e", 0.0966, 0.5119, 0.8071], ["O", "4e", 0.1193, 0.1756, 0.5858], ["O", "4e", 0.185, 0.631, 0.1802], ["O", "4e", 0.2261, 0.1126, 0.8632], ["O", "4e", 0.3448, 0.6251, 0.611], ["O", "4e", 0.4714, 0.5777, 0.1146], ["O", "4e", 0.5009, 0.7157, 0.3622]], "relaxed_in": "r²SCAN+U (U = 2.5 eV on Fe)", "starting_structure": "a calculated one from the Materials Project"}, "ground_state": {"method": "r²SCAN+U", "program": "dft", "energy_above_hull_meV_per_atom": 0, "band_gap_eV": 3.27, "band_gap_with_spin_orbit_eV": 2.74, "magnetic_order": "antiferromagnetic"}, "notes_on_the_results": {"notes": ["The gap with spin–orbit coupling is HSE06's, less the 0.53 eV that the coupling takes from the gap in r²SCAN+U on this structure.", "The remaining notes are on the crystal's structure and ground state.", "The ground state's band edges weren't searched for again with spin–orbit coupling, so its gap with that may be too wide."]}, "run_times": {"this_property": ["HSE06 single point with band energies (44 atoms, 12 k-points, bands at 6 k-points, spin-polarised): 2.4 min on 16 vCPUs (AMD EPYC)."]}}